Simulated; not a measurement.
{"formula": "CsLiCeTe3", "space_group": "P2_1/m", "property": "orbital make-up of the electronic states", "method": {"name": "r²SCAN+rVV10, with Löwdin's projections of the states", "program": "our DFT code", "known_error": "In our tests on 61 crystals, our DFT code and VASP agreed within 0.05 eV on a centre and 1 point on a share nine times in ten, but another choice of orbitals often changes a share by 10 to 60% of itself, and typically moves a centre by 0.1 eV, or by 0.3 for an early metal's d and 0.7 for a metal's p."}, "notes": ["Our DFT code projects the states on free atoms' orbitals, made orthogonal by Löwdin's method, and our own script averages over energy, so counts and shares are approximate.", "A shell's centre is the mean energy of the middle 80% of its filled states, over all its element's atoms, and its marks are the means around their 10% and 90% points. Its count includes its share of the bonds, so a formally empty shell has one too.", "Energies are from the valence-band top, and states are counted down to −12 eV, or −17 for Cs 5p, Ce 5d, Te 5s and Te 5p. A shell may have gaps between its marks, so its centre is a mean and needn't be a level. Weight in a distant band can pull a mark far out, and the centre too.", "The shares of the highest filled and the lowest empty state are means over any states that are degenerate with them. Those within 0.3 eV can differ, since a flatter band nearby can outweigh that state.", "The rest of the states lies in shells that aren't named, such as most elements' outer s, or in no orbital, as between the atoms. Most metals' empty p shells aren't projected on, so their neighbours' counts and shares take in part of that weight.", "The empty d shell of Cs isn't projected on, so the other atoms' shares take in part of that weight.", "The d shell of Ce is wide enough to take in part of the neighbours' states, so its weight in the filled states can be too high.", "These states are calculated without spin–orbit coupling, which would split Ce 4f, Cs 5p and Te 5p.", "The remaining notes are on the crystal's structure and ground state.", "r²SCAN leaves the 4f electron of trivalent Ce at the Fermi level, which can make an insulator a metal. A partly filled 4f shell has several states in r²SCAN, and a calculation can end in one that is up to 0.1 eV per atom above the lowest.", "Without spin–orbit coupling, a narrow gap in r²SCAN+rVV10 of a compound of Sb, Te, Hg or Tl can be too wide as well as too narrow.", "With spin–orbit coupling a gap in r²SCAN+rVV10 is usually too narrow, so it needn't be nearer the real one than the gap without."], "caution": "The crystal's structure or ground state is in some doubt; see the notes after the results.", "structure": {"cell": {"a": 9.892, "b": 4.611, "c": 10.637, "beta": 108.97}, "sites": [["Cs", "2e", 0.2192, 0.25, 0.264], ["Li", "2e", 0.0799, 0.25, 0.5993], ["Ce", "2e", 0.6843, 0.25, 0.1507], ["Te", "2e", 0.1191, 0.25, 0.8728], ["Te", "2e", 0.5271, 0.25, 0.8446], ["Te", "2e", 0.7897, 0.25, 0.4482]], "relaxed_in": "r²SCAN+rVV10", "starting_structure": "a calculated one from the Alexandria database"}, "values": {"filled_shells": {"Cs 5p": {"electrons_per_atom": 6.0, "centre_eV": -8.01, "lower_mark_eV": -8.2, "upper_mark_eV": -7.9}, "Ce 5d": {"electrons_per_atom": 2.2, "centre_eV": null, "lower_mark_eV": null, "upper_mark_eV": -0.8}, "Ce 4f": {"electrons_per_atom": 1.0, "centre_eV": -0.5, "lower_mark_eV": -1.2, "upper_mark_eV": -0.1}, "Te 5s": {"electrons_per_atom": 1.7, "centre_eV": -9.7, "lower_mark_eV": -10.1, "upper_mark_eV": -9.0}, "Te 5p": {"electrons_per_atom": 4.7, "centre_eV": -1.18, "lower_mark_eV": -2.2, "upper_mark_eV": -0.3}}, "shares_within_0.3_eV_of_the_valence_band_top_percent": {"Te 5p": 77, "Ce 4f": 18, "Ce 5d": 2, "the rest": 2}, "shares_within_0.3_eV_of_the_conduction_band_bottom_percent": {"Ce 4f": 97, "Te 5p": 2, "Ce 5d": 1}, "shares_of_the_highest_filled_state_percent": {"Te 5p": 77, "Ce 4f": 19, "Ce 5d": 1, "the rest": 2}, "shares_of_the_lowest_empty_state_percent": {"Ce 4f": 99}}, "ground_state": {"method": "r²SCAN+rVV10", "program": "our DFT code", "energy_above_hull_meV_per_atom": 67, "magnetic_order": "none"}, "notes_on_the_results": {"notes": ["Part of Ce 5d lies far down, among the s bands, which pull its lower mark down to −8.6 eV, and can pull its centre too, which comes out at −2.19 eV, so neither is given as a value.", "The highest energy at which Cs 5p holds most of the states is −7.87 eV, and the next band begins 5.25 eV above that.", "The remaining notes are on the crystal's structure and ground state.", "Its Ce comes out tetravalent, with no moment, which is doubtful in a compound without N, O, F or Cl: in our tests Ce was trivalent in all 30 such compounds that had a gap and a measured structure, though most of their formulas ask for that. So the real crystal, if it exists, may have moments on Ce, and then a narrower gap or none, whatever the method's usual error."]}, "run_times": {"this_property": ["Our DFT code, r²SCAN+rVV10 single point with density of states (12 atoms, 63 k-points, 432-point k-mesh for the density of states): 48 s on 16 vCPUs (AMD EPYC)."]}}